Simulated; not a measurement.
{"formula": "C10H12BrNO3S", "space_group": "P2_1", "property": "electric field gradients and quadrupole couplings", "method": {"name": "r²SCAN+rVV10", "program": "dft", "known_error": "In our tests on 74 crystals, 83 quadrupole couplings of various elements lay typically 10% from the measured ones, and within 25% four times in five, though small ones can be far off."}, "notes": ["The gradients are for atoms at rest. Vzz is the tensor's principal value of largest size. A coupling is the size of eQVzz/h, for the isotope's tabulated quadrupole moment Q (Stone, IAEA, INDC(NDS)-0833, 2021). A site's number counts its element's sites in the structure's order.", "Our tests had no ²H, and no ¹⁴N in a molecule. Where water or a CH₃, NH₃ or NH₄ group turns, a measured coupling is an average, and can be far smaller.", "The remaining notes are on the crystal's structure and ground state.", "In a crystal of molecules, the gap in r²SCAN+rVV10 was typically 35 to 45% narrower than by G₀W₀ in our tests."], "caution": "Some of these results are doubtful; see the notes after them.", "values": {"sites": {"C1": {"Vzz_1e21_V_per_m2": 3.1, "asymmetry": 0.14}, "C2": {"Vzz_1e21_V_per_m2": 3.2, "asymmetry": 0.23}, "C3": {"Vzz_1e21_V_per_m2": 3.76, "asymmetry": 0.39}, "C4": {"Vzz_1e21_V_per_m2": 2.64, "asymmetry": 0.25}, "C5": {"Vzz_1e21_V_per_m2": -2.01, "asymmetry": 0.39}, "C6": {"Vzz_1e21_V_per_m2": -3.5, "asymmetry": 0.32}, "C7": {"Vzz_1e21_V_per_m2": 3.46, "asymmetry": 0.23}, "C8": {"Vzz_1e21_V_per_m2": 3.31, "asymmetry": 0.23}, "C9": {"Vzz_1e21_V_per_m2": 3.64, "asymmetry": 0.32}, "C10": {"Vzz_1e21_V_per_m2": 2.65, "asymmetry": 0.19}, "H1": {"Vzz_1e21_V_per_m2": 2.57, "asymmetry": 0.07, "isotope": "2H", "quadrupole_coupling_size_MHz": 0.178, "highest_NQR_line_MHz": 0.137}, "H2": {"Vzz_1e21_V_per_m2": 2.78, "asymmetry": 0.06, "isotope": "2H", "quadrupole_coupling_size_MHz": 0.192, "highest_NQR_line_MHz": 0.147}, "H3": {"Vzz_1e21_V_per_m2": 2.67, "asymmetry": 0.07, "isotope": "2H", "quadrupole_coupling_size_MHz": 0.185, "highest_NQR_line_MHz": 0.141}, "H4": {"Vzz_1e21_V_per_m2": 2.72, "asymmetry": 0.05, "isotope": "2H", "quadrupole_coupling_size_MHz": 0.188, "highest_NQR_line_MHz": 0.143}, "H5": {"Vzz_1e21_V_per_m2": 2.83, "asymmetry": 0.05, "isotope": "2H", "quadrupole_coupling_size_MHz": 0.196, "highest_NQR_line_MHz": 0.149}, "H6": {"Vzz_1e21_V_per_m2": 2.6, "asymmetry": 0.07, "isotope": "2H", "quadrupole_coupling_size_MHz": 0.18, "highest_NQR_line_MHz": 0.138}, "H7": {"Vzz_1e21_V_per_m2": 2.6, "asymmetry": 0.07, "isotope": "2H", "quadrupole_coupling_size_MHz": 0.179, "highest_NQR_line_MHz": 0.137}, "H8": {"Vzz_1e21_V_per_m2": 2.79, "asymmetry": 0.04, "isotope": "2H", "quadrupole_coupling_size_MHz": 0.193, "highest_NQR_line_MHz": 0.146}, "H9": {"Vzz_1e21_V_per_m2": 2.83, "asymmetry": 0.06, "isotope": "2H", "quadrupole_coupling_size_MHz": 0.196, "highest_NQR_line_MHz": 0.15}, "H10": {"Vzz_1e21_V_per_m2": 2.6, "asymmetry": 0.07, "isotope": "2H", "quadrupole_coupling_size_MHz": 0.179, "highest_NQR_line_MHz": 0.138}, "H11": {"Vzz_1e21_V_per_m2": 2.87, "asymmetry": 0.06, "isotope": "2H", "quadrupole_coupling_size_MHz": 0.198, "highest_NQR_line_MHz": 0.152}, "H12": {"Vzz_1e21_V_per_m2": 2.69, "asymmetry": 0.07, "isotope": "2H", "quadrupole_coupling_size_MHz": 0.186, "highest_NQR_line_MHz": 0.143}, "O1": {"Vzz_1e21_V_per_m2": 11.7, "asymmetry": 0.15, "isotope": "17O", "quadrupole_coupling_size_MHz": 7.27, "highest_NQR_line_MHz": 2.17}, "O2": {"Vzz_1e21_V_per_m2": 11.5, "asymmetry": 0.19, "isotope": "17O", "quadrupole_coupling_size_MHz": 7.13, "highest_NQR_line_MHz": 2.12}, "O3": {"Vzz_1e21_V_per_m2": -18.8, "asymmetry": 0.86, "isotope": "17O", "quadrupole_coupling_size_MHz": 11.6, "highest_NQR_line_MHz": 3.15}, "N": {"Vzz_1e21_V_per_m2": -10.4, "asymmetry": 0.22, "isotope": "14N", "quadrupole_coupling_size_MHz": 5.16, "highest_NQR_line_MHz": 4.15}, "S": {"Vzz_1e21_V_per_m2": 2.83, "asymmetry": 0.19, "isotope": "33S", "quadrupole_coupling_size_MHz": 4.74, "highest_NQR_line_MHz": 2.39}, "Br": {"Vzz_1e21_V_per_m2": 75.1, "asymmetry": 0.11, "Vzz_axis": "towards a neighbouring C", "isotope": "79Br", "quadrupole_coupling_size_MHz": 561, "highest_NQR_line_MHz": 281}}}, "structure": {"cell": {"a": 6.144, "b": 8.1, "c": 11.365, "beta": 94.37}, "sites": [["C", "2a", 0.0233, 0, 0.0285], ["C", "2a", 0.0319, 0.2207, 0.3025], ["C", "2a", 0.081, 0.3423, 0.4026], ["C", "2a", 0.1225, 0.0113, 0.9228], ["C", "2a", 0.1308, 0.9182, 0.1241], ["C", "2a", 0.3285, 0.9421, 0.9158], ["C", "2a", 0.3378, 0.8513, 0.1163], ["C", "2a", 0.3354, 0.053, 0.3852], ["C", "2a", 0.3702, 0.1802, 0.4827], ["C", "2a", 0.4376, 0.8628, 0.0113], ["H", "2a", -0.0169, 0.3112, 0.4763], ["H", "2a", 0.0397, 0.0714, 0.8468], ["H", "2a", 0.043, 0.4677, 0.3729], ["H", "2a", 0.143, 0.7174, 0.7211], ["H", "2a", 0.1376, 0.5522, 0.9641], ["H", "2a", 0.1175, 0.2575, 0.2252], ["H", "2a", 0.2766, 0.1466, 0.5576], ["H", "2a", 0.3783, 0.9311, 0.4196], ["H", "2a", 0.4205, 0.7896, 0.1913], ["H", "2a", 0.4388, 0.0816, 0.3133], ["H", "2a", 0.4019, 0.3101, 0.9958], ["H", "2a", 0.4566, 0.6851, 0.4876], ["O", "2a", 0.0943, 0.7525, 0.3165], ["O", "2a", 0.2202, 0.4249, 0.7628], ["O", "2a", 0.3067, 0.3409, 0.4423], ["N", "2a", 0.103, 0.0557, 0.3429], ["S", "2a", 0.0111, 0.9014, 0.2601], ["Br", "2a", 0.466, 0.9502, 0.772]], "relaxed_in": "r²SCAN+rVV10", "starting_structure": "a measured one from the Crystallography Open Database"}, "ground_state": {"method": "r²SCAN+rVV10", "program": "dft", "energy_above_hull_meV_per_atom": 282, "magnetic_order": "none"}, "notes_on_the_results": {"notes": ["Among the atoms of Br, Vzz lies along 2 different directions.", "By Löwdin's projections, Br's p orbital along the axis of Vzz holds 1.18 electrons, and the two across it 1.93 each on average. These counts move charge from anions to cations, so they compare only between sites with like neighbours, and to about 0.03 electron. In our tests such counts followed large changes of a gradient, but not always those of about 10%.", "Where the asymmetry is near 1, Vzz's sign and axis say little.", "The remaining notes are on the crystal's structure and ground state.", "Its volume ends 7% smaller than in the measured structure from which it began. The calculation leaves out thermal and zero-point expansion."]}, "run_times": {"this_property": ["r²SCAN+rVV10 single point with electric field gradients (56 atoms, 72 k-points): 28 s on 16 vCPUs (AMD EPYC).", "r²SCAN+rVV10 single point (56 atoms, 72 k-points): 40 s on 16 vCPUs (AMD EPYC).", "Together these used 18 vCPU-minutes."]}}